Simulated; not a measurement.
{"material": "amorphous SiO₂/largely crystalline HfO₂ with an oxide layer of 50% Li and 50% Sn, at 3.6×10¹⁴ cations/cm²", "family": "thinner and thicker dipole layers between amorphous silica and largely crystalline hafnia", "design": {"dopant": "Sn", "codopant": "Li", "share": 50, "cations": 4}, "added_cations_1e14_per_cm2": {"Li": 1.81, "Sn": 1.81}, "method": "Learned potentials made this structure. NEP89 quenched the two films, and PET-MAD relaxed them, and then, with every mass set to 25 u, melted the middle of the stack at 5000 K, held it at 3200 K for 4.5 ps, cooled it to 1400 K in 9 ps and then to 100 K, and relaxed it. r²SCAN at 500 eV (PAW, Γ point, dipole correction) then relaxed it for up to 12 steps, towards 0.12 eV/Å. Atoms tagged 0 stayed where the potentials put them, and those tagged 2 moved as one body. The undoped stacks' and crystalline oxides' values were calculated beforehand in the DFT code, with the same PAW files. A threshold shift is the vacuum step of a blank, which is the same stack with a layer of HfO₂, less this stack's. The blank's layer has as many cations as this one. What HSE06 adds to the blank is taken from a blank with eight. No cell was tested for whether bonds still join the silica to the hafnia.", "check_against_measurements": "At this dose the method failed its check. With La, Al and Y, mean shifts from the blank were 0.165 V off, where predicting no shift gives 0.166, though the three came out in the measured order. From the stack with no layer, which wasn't the check's zero, they were 0.05 V off. The measured values were interpolated or scaled from other doses, and the other elements and quantities are unchecked at this one. No measured shift was compared for Li. No measured shift was compared for Sn.", "limits": "There is no silicon channel, gate metal or fixed charge, and the layer was put at the interface by hand. The potentials have no explicit long-range electrostatics. PET-MAD's energies favour large dipoles more than r²SCAN's do, so it probably exaggerates differences between layers. The slab's free faces can set its gap. The melt's height is fixed by an assumed volume for each oxide, which the added thickness mostly repeats.", "note": "This is one small glass. Its step scatters from glass to glass by 0.6 to 1.2 V, depending on the layer, so only the mean of many is a prediction. A state's shares are as the DFT code divides it among the atoms, and another division would give other shares.", "zero_of_the_shifts": "The blank only adds HfO₂ to HfO₂, which should shift nothing, yet its vacuum step lies 0.21 ± 0.05 V from that of the stack with no layer, for an unknown cause. So the zero of these shifts is unsure by about that much, and those from the blank were mostly more negative than the measured ones.", "threshold_shift_of_all_cells_V": {"mean": -0.306, "standard_error": 0.077, "cells": 124, "mean_from_the_stack_with_no_layer": -0.094}, "r2SCAN": {"vacuum_step_hafnia_less_silica_eV": -1.801, "slab_gap_eV": 3.132, "highest_filled_state_shares": {"O": 0.95, "Si": 0.0, "Hf": 0.04, "Li": 0.0, "Sn": 0.0}, "lowest_empty_state_shares": {"O": 0.54, "Si": 0.0, "Hf": 0.13, "Li": 0.0, "Sn": 0.33}, "threshold_shift_V": 0.372, "largest_force_left_eV_per_angstrom": 0.085, "dopants": {"Li": {"effective_coordination_number": 3.58, "oxygen_bond_angstrom": 1.989, "share_of_its_oxygens_on_Si": 0.57, "share_of_its_oxygens_on_Hf": 1.0}, "Sn": {"effective_coordination_number": 3.9, "oxygen_bond_angstrom": 1.956, "share_of_its_oxygens_on_Si": 0.38, "share_of_its_oxygens_on_Hf": 0.62}}, "Si_O_Si_bridges": 42, "oxygens_on_one_Si": 12, "O_O_bonds": 0}, "structure_from_the_learned_potentials": {"cell_angstrom": [10.5, 10.5, 28.0], "elements": "O O O O O Si Si O O O O O O O Si O O Si O O O Si Si Si Si O O Si O O O Si O Si O O O O O O O Si O O O Si O Si O O Si Si O O Si O Si O O Si Si O O O Si O Si O O Si O Si O O O O Hf Hf O Hf Hf O O O O O O O O Hf O O Hf Hf O Hf O Hf Hf O O O Hf O Hf Hf O Hf O Hf O O O O Hf O Hf Hf O Hf O Hf O Hf O O O O O O O O O O O O O O O Hf Hf Hf O O O O Li Li Sn O Sn O O", "tags": "000100001100000111100001011101001111100100100110101111101101001110011110211212212211111222212122211111211222112122121222111211122212112221212112111111111", "positions_angstrom": [[8.595, 2.858, 5.463], [7.49, 2.323, 7.773], [4.572, 2.184, 8.057], [5.1, 8.397, 12.444], [8.938, 7.068, 8.714], [7.246, 3.088, 6.364], [4.482, 1.883, 6.468], [7.182, 4.684, 6.647], [2.866, 3.794, 14.517], [2.991, 1.216, 9.705], [0.291, 10.341, 8.127], [3.583, 8.041, 6.011], [9.866, 8.601, 6.421], [5.073, 6.066, 6.575], [10.054, 2.414, 6.065], [10.076, 5.04, 11.714], [3.278, 7.37, 14.131], [3.936, 2.598, 9.51], [0.587, 2.8, 13.343], [5.875, 2.416, 5.784], [7.478, 7.368, 6.613], [3.532, 6.531, 6.615], [8.811, 2.454, 8.695], [5.885, 9.149, 11.224], [6.568, 6.095, 7.15], [8.801, 3.701, 9.739], [2.207, 9.331, 10.62], [4.609, 2.831, 12.222], [2.935, 6.519, 8.136], [3.456, 4.196, 9.751], [10.207, 0.818, 5.727], [3.209, 9.513, 6.599], [5.753, 7.592, 14.93], [0.834, 9.163, 11.496], [2.175, 1.116, 14.688], [4.303, 5.335, 16.384], [8.974, 1.136, 9.599], [2.65, 5.409, 5.801], [6.499, 6.269, 8.771], [5.061, 2.499, 10.698], [4.184, 0.282, 6.223], [2.167, 3.931, 6.342], [1.411, 5.892, 10.175], [8.343, 9.506, 8.24], [10.048, 2.59, 7.675], [7.602, 6.907, 9.741], [5.426, 4.1, 12.861], [9.527, 10.202, 9.137], [7.865, 5.877, 10.925], [0.786, 3.398, 5.639], [4.61, 8.268, 14.005], [1.94, 3.619, 13.19], [10.061, 9.441, 10.479], [4.771, 9.813, 10.25], [0.851, 6.008, 11.701], [2.064, 4.099, 7.977], [3.269, 10.083, 9.656], [1.776, 5.262, 12.843], [1.741, 9.798, 6.003], [8.676, 4.498, 11.141], [8.673, 8.107, 7.445], [3.147, 9.31, 8.201], [0.691, 7.582, 11.975], [6.9, 10.221, 11.886], [7.827, 9.928, 13.206], [3.262, 2.797, 5.938], [2.335, 5.307, 9.048], [6.881, 8.192, 10.374], [8.288, 8.353, 13.276], [6.938, 4.035, 13.506], [8.996, 0.493, 13.284], [0.245, 10.005, 6.537], [3.948, 2.767, 22.47], [5.279, 2.589, 18.921], [4.791, 1.56, 13.202], [1.506, 2.766, 22.531], [0.954, 4.65, 17.982], [2.655, 4.516, 22.105], [9.156, 8.015, 20.516], [10.367, 0.978, 17.765], [0.067, 6.265, 21.006], [9.196, 9.771, 22.467], [7.686, 6.765, 18.688], [5.1, 6.346, 18.908], [4.142, 9.749, 14.578], [5.089, 10.206, 18.846], [8.854, 7.564, 16.287], [9.196, 2.77, 22.469], [6.754, 2.768, 22.524], [2.654, 1.015, 22.104], [6.435, 1.018, 20.706], [6.71, 4.214, 17.57], [7.901, 4.517, 22.098], [4.598, 4.5, 18.128], [1.506, 9.764, 22.529], [0.069, 2.767, 21.001], [9.158, 1.024, 20.513], [0.166, 0.997, 14.217], [3.679, 1.347, 18.425], [6.584, 1.409, 16.642], [9.73, 1.911, 15.916], [1.289, 5.388, 16.196], [2.655, 8.014, 22.107], [1.021, 10.139, 12.763], [2.877, 5.692, 15.134], [5.317, 6.268, 20.996], [6.431, 4.518, 20.707], [7.902, 8.017, 22.099], [4.075, 0.99, 16.468], [8.237, 4.974, 18.663], [3.908, 1.018, 20.519], [10.302, 6.144, 18.854], [6.755, 6.268, 22.522], [3.948, 9.77, 22.476], [9.068, 8.092, 18.201], [3.906, 8.022, 20.52], [2.436, 10.145, 16.023], [7.904, 1.018, 22.096], [1.183, 1.017, 20.715], [0.07, 9.765, 21.0], [0.404, 2.765, 18.776], [8.034, 2.933, 16.404], [1.929, 0.621, 17.805], [5.317, 2.767, 20.998], [6.909, 2.822, 14.617], [2.57, 5.75, 18.602], [2.976, 2.986, 12.113], [1.181, 4.518, 20.719], [1.508, 6.265, 22.537], [3.951, 6.268, 22.473], [8.471, 1.961, 18.186], [6.756, 9.768, 22.524], [2.983, 8.454, 17.036], [10.349, 9.709, 18.818], [9.152, 4.523, 20.514], [3.904, 4.522, 20.517], [9.196, 6.267, 22.478], [9.344, 4.387, 17.143], [1.183, 8.012, 20.718], [6.883, 0.713, 18.47], [5.317, 9.768, 21.001], [5.522, 0.924, 14.948], [2.986, 3.229, 17.811], [6.433, 8.019, 20.708], [7.517, 5.335, 14.282], [0.421, 10.206, 15.96], [2.926, 0.47, 13.071], [2.847, 2.534, 15.84], [7.67, 7.253, 14.789], [7.931, 3.635, 12.277], [3.497, 7.468, 18.56], [6.875, 10.118, 14.519], [7.813, 9.609, 18.091]]}, "structure_after_r2SCAN": {"cell_angstrom": [10.5, 10.5, 28.0], "elements": "O O O O O Si Si O O O O O O O Si O O Si O O O Si Si Si Si O O Si O O O Si O Si O O O O O O O Si O O O Si O Si O O Si Si O O Si O Si O O Si Si O O O Si O Si O O Si O Si O O O O Hf Hf O Hf Hf O O O O O O O O Hf O O Hf Hf O Hf O Hf Hf O O O Hf O Hf Hf O Hf O Hf O O O O Hf O Hf Hf O Hf O Hf O Hf O O O O O O O O O O O O O O O Hf Hf Hf O O O O Li Li Sn O Sn O O", "tags": "000100001100000111100001011101001111100100100110101111101101001110011110211212212211111222212122211111211222112122121222111211122212112221212112111111111", "positions_angstrom": [[8.595, 2.858, 5.463], [7.49, 2.323, 7.773], [4.572, 2.184, 8.057], [5.086, 8.35, 12.364], [8.938, 7.068, 8.714], [7.246, 3.088, 6.364], [4.482, 1.883, 6.468], [7.182, 4.684, 6.647], [2.816, 3.773, 14.452], [2.97, 1.226, 9.687], [0.291, 10.341, 8.127], [3.583, 8.041, 6.011], [9.866, 8.601, 6.421], [5.073, 6.066, 6.575], [10.054, 2.414, 6.065], [10.039, 5.059, 11.713], [3.219, 7.372, 14.006], [3.924, 2.604, 9.494], [0.548, 2.792, 13.23], [5.875, 2.416, 5.784], [7.478, 7.368, 6.613], [3.532, 6.531, 6.615], [8.811, 2.454, 8.695], [5.867, 9.147, 11.173], [6.568, 6.095, 7.15], [8.803, 3.723, 9.712], [2.196, 9.338, 10.598], [4.587, 2.821, 12.174], [2.935, 6.519, 8.136], [3.458, 4.208, 9.748], [10.207, 0.818, 5.727], [3.209, 9.513, 6.599], [5.688, 7.562, 14.859], [0.828, 9.15, 11.469], [2.149, 1.128, 14.599], [4.261, 5.357, 16.246], [8.982, 1.139, 9.602], [2.65, 5.409, 5.801], [6.499, 6.269, 8.771], [5.065, 2.499, 10.662], [4.184, 0.282, 6.223], [2.167, 3.931, 6.342], [1.366, 5.874, 10.142], [8.343, 9.506, 8.24], [10.048, 2.59, 7.675], [7.599, 6.916, 9.731], [5.379, 4.107, 12.816], [9.527, 10.202, 9.137], [7.836, 5.89, 10.924], [0.786, 3.398, 5.639], [4.565, 8.25, 13.912], [1.913, 3.593, 13.114], [10.046, 9.429, 10.473], [4.756, 9.83, 10.221], [0.824, 6.007, 11.667], [2.064, 4.099, 7.977], [3.255, 10.097, 9.641], [1.768, 5.248, 12.788], [1.741, 9.798, 6.003], [8.653, 4.511, 11.113], [8.673, 8.107, 7.445], [3.147, 9.31, 8.201], [0.689, 7.577, 11.954], [6.847, 10.234, 11.861], [7.799, 9.891, 13.144], [3.262, 2.797, 5.938], [2.335, 5.307, 9.048], [6.892, 8.225, 10.324], [8.239, 8.309, 13.172], [6.895, 4.02, 13.439], [8.98, 0.442, 13.214], [0.245, 10.005, 6.537], [3.917, 2.802, 22.337], [5.252, 2.618, 18.791], [4.766, 1.548, 13.145], [1.475, 2.801, 22.398], [0.929, 4.683, 17.856], [2.624, 4.551, 21.972], [9.124, 8.05, 20.383], [10.346, 0.997, 17.638], [0.036, 6.3, 20.873], [9.165, 9.806, 22.333], [7.663, 6.799, 18.573], [5.089, 6.369, 18.764], [4.11, 9.739, 14.465], [5.065, 10.224, 18.721], [8.8, 7.579, 16.167], [9.164, 2.805, 22.336], [6.723, 2.803, 22.39], [2.623, 1.051, 21.971], [6.404, 1.053, 20.572], [6.691, 4.24, 17.44], [7.87, 4.552, 21.964], [4.582, 4.522, 17.975], [1.475, 9.799, 22.396], [0.038, 2.802, 20.867], [9.127, 1.059, 20.38], [0.137, 0.999, 14.124], [3.653, 1.37, 18.299], [6.574, 1.418, 16.538], [9.716, 1.941, 15.806], [1.246, 5.447, 16.082], [2.624, 8.05, 21.973], [1.017, 10.122, 12.737], [2.82, 5.691, 15.0], [5.286, 6.303, 20.863], [6.4, 4.553, 20.574], [7.871, 8.052, 21.965], [4.067, 0.971, 16.367], [8.208, 5.011, 18.532], [3.876, 1.053, 20.386], [10.273, 6.184, 18.725], [6.724, 6.303, 22.389], [3.917, 9.805, 22.343], [9.05, 8.116, 18.075], [3.875, 8.057, 20.386], [2.403, 10.153, 15.91], [7.873, 1.053, 21.963], [1.152, 1.052, 20.582], [0.039, 9.8, 20.866], [0.384, 2.795, 18.654], [8.014, 2.951, 16.289], [1.903, 0.655, 17.681], [5.286, 2.802, 20.864], [6.879, 2.782, 14.516], [2.542, 5.794, 18.48], [2.956, 2.965, 12.048], [1.15, 4.553, 20.586], [1.477, 6.3, 22.404], [3.92, 6.303, 22.34], [8.453, 1.99, 18.068], [6.725, 9.804, 22.391], [2.952, 8.451, 16.902], [10.335, 9.731, 18.695], [9.122, 4.559, 20.381], [3.873, 4.557, 20.383], [9.165, 6.302, 22.345], [9.323, 4.412, 17.027], [1.152, 8.047, 20.584], [6.869, 0.74, 18.363], [5.286, 9.804, 20.868], [5.52, 0.888, 14.865], [2.966, 3.256, 17.664], [6.402, 8.054, 20.574], [7.471, 5.298, 14.253], [0.384, 10.21, 15.866], [2.934, 0.447, 13.01], [2.835, 2.514, 15.752], [7.602, 7.238, 14.691], [7.892, 3.628, 12.219], [3.496, 7.488, 18.421], [6.878, 10.067, 14.484], [7.795, 9.635, 17.998]]}, "run_times": ["melt and quench of 2 cells with the learned potential PET-MAD, 64 runs (153 atoms): 2,410 to 6,810 s each on 4 vCPUs (AMD EPYC, Intel Xeon).", "r²SCAN relaxation, 128 runs (153 atoms): 100 to 807 s each on 16 vCPUs (AMD EPYC, Intel Xeon).", "HSE06 single point, 4 runs (153 atoms): 536 to 932 s each on 16 vCPUs (AMD EPYC, Intel Xeon)."]}